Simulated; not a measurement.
{"formula": "BiVO4", "space_group": "I4_1/a", "property": "point defect", "of": {"defect": "Mo on V's site"}, "method": {"name": "DD-RSH-CAM supercell at one k-point, with the atoms held where r²SCAN left them after a search in PBEsol, and corrected for its size", "program": "VASP 6.6.1, with our DFT code for the band gap and the permittivities, and pydefect 0.10.1 for the correction", "known_error": "Seventeen donors' levels were 0.19 eV from measured ones on average, but the six deeper than 0.1 eV were 0.4 off and the worst 1.7."}, "notes": ["Charges from +1 to −1 were calculated, in a supercell of 60 atoms whose images lie 10.0 Å apart. There, at one mean-value k-point, away from Γ, VASP relaxed seven defect structures with PBEsol, and then, with r²SCAN, the best at each charge that the defect held. A relaxation stops, often at its first step in the second functional, once it is predicted to gain under 4 meV more in the first or 8 meV in the second, and that gain is counted. One that runs out of steps may have up to 50 meV left. The size correction (after Kumagai and Oba) uses a static permittivity of 67 to 90 by axis.", "Where Mo has a partly filled d or f shell, its levels are less sure, since its structures and spins are r²SCAN's, and a hybrid too can misplace such a shell.", "Only the nearest neighbours are listed, so longer bonds may be left out.", "The remaining notes are on the crystal's structure and ground state.", "With spin–orbit coupling a gap in r²SCAN is usually too narrow, so it needn't be nearer the real one than the gap without."], "caution": "Some of these results are doubtful; see the notes after them.", "values": {"host_band_gap_eV": 3.9, "stable_charges": null, "transition_levels": [{"charges": "+1/0", "above_valence_band_eV": null, "below_conduction_band_eV": null}]}, "structure": {"origin_choice": 2, "cell": {"a": 5.121, "c": 11.621}, "sites": [["Bi", "4a", 0, 0.25, 0.125], ["V", "4b", 0, 0.25, 0.625], ["O", "16f", 0.1391, 0.0011, 0.7037]], "relaxed_in": "r²SCAN", "starting_structure": "a calculated one from the Materials Project"}, "ground_state": {"method": "r²SCAN", "program": "our DFT code", "energy_above_hull_meV_per_atom": 0, "magnetic_order": "none"}, "notes_on_the_results": {"notes": ["VASP then ran DD-RSH-CAM on two of the defect's structures and on the perfect cell, with the atoms held. Those are the states that were stable in r²SCAN or might become so, and the hybrid hasn't tested any other charge. The valence-band top is the perfect cell's highest level, moved by r²SCAN's step from its k-point to the true top, and the gap of 3.9 eV is DD-RSH-CAM's by our DFT code. These values leave out spin–orbit coupling, which narrows the ground state's gap by 0.14 eV. DD-RSH-CAM's share of exact exchange falls from 100% at short range to 16% at long range, which is the inverse of the crystal's electronic permittivity, and is half way between at 0.4 Å. Where a band edge is made of d levels whose shell isn't full, DD-RSH-CAM's gap can be far too wide: by 1 to 3 eV in the monoxides from MnO to NiO (Liu et al., 2020, J. Phys.: Condens. Matter 32, 015502). In our tests it is 0.7 eV too wide in TiO₂, whose shell is empty, and in LiCoO₂, whose cobalt has no moment, it is 6.5 eV where HSE06 gives 4.2.", "The study in r²SCAN has these doubts. An electron traps itself beside it by 0.55 eV, and in the perfect crystal by 0.42 eV, so the defect hardly binds it, and the energy and levels at a charge of 0 aren't counted. The hybrid ran only on its structures, so a level beside a charge of 0 isn't settled here either.", "As the Fermi level rises through the gap, the defect's charge seems to go from +1 to 0. (+1/0) isn't settled, and came out 2.02 eV above the valence-band top and 1.89 eV below the conduction-band bottom. No negative state was found to be stable in the gap (but no starting structure put a second electron into the first one's distortion).", "Counting from the valence-band top, the study from r²SCAN's energies, in HSE06's gap of 3.3 eV, has (+1/0) at 2.74 eV. That puts (+1/0) 0.55 eV below HSE06's conduction-band bottom. That study's energy at a charge of 0 isn't plain r²SCAN's, whose self-interaction tends to spread a carrier. The trapped electron's energy is taken from its orbital, as calculated in the same structure without that carrier. Not all of that study's levels are settled.", "At a charge of +1, it has 4 O at 1.77 Å, where V had 4 O at 1.72 Å. At a charge of 0, with one unpaired electron and 90% of the atoms' spin on one V, it has 4 O at 1.78 Å, where V had 4 O at 1.72 Å.", "At a charge of 0, DD-RSH-CAM leaves a force of 1.3 eV/Å, net of any in the perfect cell, on an atom, so that state might gain up to some tenths of an eV by relaxing. With self-interaction taken out, the study in r²SCAN traps an electron 0.55 eV from the conduction-band bottom, at a charge of 0. Methods can differ by half an eV or more on such a carrier, even on one structure.", "The remaining notes are on the crystal's structure and ground state.", "The crystal's relaxation began in space group C2/c with 12 atoms in the primitive cell, and ended within 0.03 Å of the higher symmetry of space group I4_1/a.", "Without spin–orbit coupling, a wide gap in r²SCAN of an oxide of Bi is typically within about 10% of the measured edge of absorption."]}, "run_times": {"this_property": ["Our DFT code, r²SCAN DFPT permittivity and Born charges with their ground state (12 atoms, 96 k-points, further k-points of its own for the field's response): 16 s on 16 vCPUs (AMD EPYC).", "Our DFT code, RPA@r²SCAN dielectric matrix at one q-point with its ground state (12 atoms, 6 k-points, 636 empty bands, 150 eV screening cutoff): 9 s on 16 vCPUs (AMD EPYC).", "Our DFT code, DD-RSH-CAM single point (12 atoms, 75 k-points): 45 s on 16 vCPUs (AMD EPYC).", "Our DFT code, DD-RSH-CAM's screened stand-in single point with band energies (12 atoms, 75 k-points, bands at 7 k-points): 94 s on 16 vCPUs (AMD EPYC).", "Our DFT code, r²SCAN single point, 2 runs (12 atoms): 6 s (75 k-points) and 16 s (256 k-points) on 4 vCPUs (AMD EPYC).", "Our DFT code, r²SCAN single point with band energies (12 atoms, 75 k-points, bands at 125 k-points): 9 s on 16 vCPUs (AMD EPYC).", "Our DFT code, r²SCAN single point with band energies (12 atoms, 128 k-points, bands at 4 k-points): 12 s on 4 vCPUs (AMD EPYC).", "Our DFT code, HSE06 single point with band energies (12 atoms, 75 k-points, bands at 7 k-points): 92 s on 16 vCPUs (AMD EPYC).", "Our DFT code, r²SCAN DFPT Γ-point phonons, permittivity and Born charges with their ground state (12 atoms, 96 k-points, further k-points of its own for the field's response): 28 s on 16 vCPUs (AMD EPYC).", "Our DFT code, r²SCAN DFPT Γ-point phonons with their ground state (12 atoms, 384 k-points): 54 s on 16 vCPUs (AMD EPYC).", "pydefect, finite-size charge corrections, 16 runs: 2 to 3 s each on 4 vCPUs (AMD EPYC), summing to 42 s.", "Its runs, timed or not, include those on the perfect crystal, and the semilocal search for the defect's structures."]}}